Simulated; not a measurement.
{"formula": "Rb2ZnH4", "space_group": "Pnma", "property": "phonon spectrum", "method": {"name": "harmonic phonons by finite displacements in r²SCAN", "program": "The DFT code for the forces and phonopy 4.13 for the interpolation, with our own scripts for the force constants and sums", "known_error": "In our tests of r²SCAN on insulators without moments, the highest optical frequency at Γ, without any longitudinal shift, was typically 1.3% from the measured one (91 crystals) and the entropy at 298 K 1.2% (62), with nine in ten within about 6 and 4%, but one soft polar mode was 30% too low."}, "notes": ["The force constants are from frozen waves at 8 distinct wavevectors, on a superlattice that is at least 11 Å across.", "The LO–TO splitting is from Born charges and ε∞ found by perturbation theory with r²SCAN.", "The sums over the modes are given whether or not the crystal survives to each temperature, and leave out anharmonicity and thermal expansion.", "An instability between the calculated wavevectors could be missed, as could a weak one to a uniform strain.", "The Debye temperature is that of a Debye spectrum with the same mean frequency, and can lie far from the usual one, which rests on the sound waves.", "The dispersion's lines are in the reciprocal axes of the conventional cell, and run from Γ up to the wave that doubles the primitive cell. A point with * is interpolated, which is least sure for the lowest branches, and can make a real mode imaginary. At ζ = 0 the longitudinal modes have their shift for that direction.", "Wavevectors q are in the reciprocal axes of the conventional cell.", "The remaining notes are on the crystal's structure and ground state.", "The gap in r²SCAN is typically 20 to 30% too narrow, by our tests."], "structure": {"cell": {"a": 8.142, "b": 5.997, "c": 10.55}, "sites": [["Rb", "4c", 0.0172, 0.25, 0.185], ["Rb", "4c", 0.3407, 0.25, 0.9045], ["Zn", "4c", 0.2578, 0.25, 0.5825], ["H", "4c", 0.1949, 0.25, 0.4337], ["H", "4c", 0.459, 0.25, 0.5937], ["H", "8d", 0.1835, 0.0261, 0.652]], "relaxed_in": "r²SCAN", "starting_structure": "a calculated one from the Materials Project"}, "values": {"has_imaginary_modes": false, "highest_frequency_cm-1": 1560, "optical_frequencies_at_gamma_cm-1": [47, 47, 53, 55, 55, 57, 61, 61, 61, 65, 66, 67, 71, 71, 71, 73, 76, 77, 81, 86, 94, 99, 102, 104, 104, 106, 109, 110, 112, 115, 115, 115, 118, 300, 309, 322, 330, 349, 352, 353, 363, 364, 367, 380, 383, 618, 634, 645, 651, 653, 660, 664, 666, 681, 694, 719, 720, 721, 723, 727, 728, 730, 734, 745, 750, 1446, 1457, 1460, 1465, 1472, 1477, 1478, 1478, 1478, 1481, 1486, 1501, 1554, 1557, 1558, 1559], "frequencies_at_zone_boundary_cm-1": {"q = (0, 0, 1/2)": [29, 29, 30, 30, 48, 48, 57, 57, 58, 58, 61, 61, 66, 66, 68, 68, 71, 71, 72, 72, 76, 76, 92, 92, 100, 100, 107, 107, 108, 108, 111, 111, 115, 115, 129, 129, 314, 314, 326, 326, 341, 341, 362, 362, 373, 373, 374, 374, 640, 640, 654, 654, 663, 663, 669, 669, 708, 708, 721, 721, 722, 722, 732, 732, 733, 733, 749, 749, 1451, 1451, 1470, 1470, 1478, 1478, 1478, 1478, 1481, 1481, 1506, 1506, 1556, 1556, 1559, 1559], "q = (1/2, 0, 0)": [37, 37, 37, 37, 47, 47, 57, 57, 58, 58, 60, 60, 63, 63, 65, 65, 74, 74, 76, 76, 77, 77, 90, 90, 102, 102, 106, 106, 106, 106, 110, 110, 115, 115, 127, 127, 302, 302, 337, 337, 346, 346, 350, 350, 374, 374, 384, 384, 634, 634, 643, 643, 655, 655, 659, 659, 710, 710, 722, 722, 730, 730, 731, 731, 749, 749, 760, 760, 1450, 1450, 1467, 1467, 1478, 1478, 1478, 1478, 1492, 1492, 1504, 1504, 1556, 1556, 1560, 1560], "q = (1/2, 0, 1/2)": [38, 38, 45, 45, 46, 46, 46, 46, 60, 60, 63, 63, 69, 69, 70, 70, 73, 73, 74, 74, 77, 77, 80, 80, 102, 102, 105, 105, 107, 107, 112, 112, 121, 121, 121, 121, 315, 315, 326, 326, 344, 344, 352, 352, 375, 375, 385, 385, 639, 639, 643, 643, 651, 651, 657, 657, 712, 712, 723, 723, 727, 727, 730, 730, 753, 753, 755, 755, 1452, 1452, 1466, 1466, 1478, 1478, 1478, 1478, 1496, 1496, 1499, 1499, 1556, 1556, 1560, 1560], "q = (1/2, 1/2, 0)": [47, 47, 47, 47, 56, 56, 56, 56, 62, 62, 62, 62, 66, 66, 66, 66, 75, 75, 75, 75, 88, 88, 88, 88, 103, 103, 103, 103, 107, 107, 107, 107, 115, 115, 115, 115, 341, 341, 341, 341, 364, 364, 364, 364, 375, 375, 375, 375, 645, 645, 645, 645, 662, 662, 662, 662, 722, 722, 722, 722, 728, 728, 728, 728, 751, 751, 751, 751, 1452, 1452, 1452, 1452, 1473, 1473, 1473, 1473, 1515, 1515, 1515, 1515, 1553, 1553, 1553, 1553], "q = (0, 1/2, 0)": [47, 47, 48, 48, 54, 54, 55, 55, 60, 60, 61, 61, 65, 65, 67, 67, 75, 75, 76, 76, 79, 79, 84, 84, 105, 105, 106, 106, 108, 108, 112, 112, 114, 114, 115, 115, 327, 327, 335, 335, 357, 357, 369, 369, 378, 378, 388, 388, 632, 632, 660, 660, 674, 674, 683, 683, 695, 695, 707, 707, 732, 732, 735, 735, 745, 745, 748, 748, 1451, 1451, 1453, 1453, 1467, 1467, 1474, 1474, 1501, 1501, 1532, 1532, 1551, 1551, 1551, 1551], "q = (1/2, 1/2, 1/2)": [48, 48, 48, 48, 55, 55, 55, 55, 60, 60, 60, 60, 67, 67, 67, 67, 76, 76, 76, 76, 87, 87, 87, 87, 104, 104, 104, 104, 107, 107, 107, 107, 115, 115, 115, 115, 337, 337, 337, 337, 367, 367, 367, 367, 375, 375, 375, 375, 642, 642, 642, 642, 661, 661, 661, 661, 724, 724, 724, 724, 728, 728, 728, 728, 752, 752, 752, 752, 1452, 1452, 1452, 1452, 1473, 1473, 1473, 1473, 1516, 1516, 1516, 1516, 1553, 1553, 1553, 1553], "q = (0, 1/2, 1/2)": [50, 50, 51, 51, 53, 53, 53, 53, 59, 59, 60, 60, 67, 67, 68, 68, 69, 69, 79, 79, 81, 81, 82, 82, 101, 101, 105, 105, 109, 109, 111, 111, 114, 114, 119, 119, 320, 320, 342, 342, 353, 353, 372, 372, 374, 374, 391, 391, 629, 629, 657, 657, 678, 678, 679, 679, 693, 693, 721, 721, 722, 722, 740, 740, 744, 744, 749, 749, 1450, 1450, 1453, 1453, 1468, 1468, 1474, 1474, 1501, 1501, 1531, 1531, 1550, 1550, 1552, 1552]}, "dispersion_cm-1": {"(ζ, 0, 0)": {"ζ = 0": [0, 0, 0, 47, 47, 53, 55, 55, 57, 61, 61, 62, 65, 67, 67, 71, 71, 71, 73, 77, 77, 81, 86, 94, 99, 102, 104, 104, 107, 109, 112, 114, 115, 115, 115, 135, 300, 309, 322, 330, 349, 352, 353, 363, 364, 367, 380, 383, 618, 634, 645, 653, 660, 664, 666, 681, 694, 715, 719, 721, 723, 727, 728, 730, 734, 745, 750, 772, 1446, 1457, 1460, 1472, 1477, 1478, 1478, 1478, 1481, 1486, 1500, 1519, 1554, 1557, 1558, 1559], "ζ = 1/4*": [20, 20, 30, 46, 47, 49, 55, 56, 57, 58, 61, 61, 64, 64, 65, 71, 73, 73, 75, 77, 79, 83, 84, 89, 100, 102, 104, 105, 107, 108, 111, 112, 115, 116, 119, 133, 300, 306, 328, 334, 348, 350, 351, 353, 367, 378, 378, 384, 622, 637, 645, 647, 652, 658, 664, 675, 698, 715, 720, 724, 724, 729, 730, 733, 739, 748, 752, 768, 1447, 1454, 1463, 1470, 1477, 1478, 1478, 1478, 1485, 1491, 1498, 1515, 1555, 1557, 1558, 1559], "ζ = 1/2": [37, 37, 37, 37, 47, 47, 57, 57, 58, 58, 60, 60, 63, 63, 65, 65, 74, 74, 76, 76, 77, 77, 90, 90, 102, 102, 106, 106, 106, 106, 110, 110, 115, 115, 127, 127, 302, 302, 337, 337, 346, 346, 350, 350, 374, 374, 384, 384, 634, 634, 643, 643, 655, 655, 659, 659, 710, 710, 722, 722, 730, 730, 731, 731, 749, 749, 760, 760, 1450, 1450, 1467, 1467, 1478, 1478, 1478, 1478, 1492, 1492, 1504, 1504, 1556, 1556, 1560, 1560]}, "(0, ζ, 0)": {"ζ = 0": [0, 0, 0, 47, 47, 53, 55, 55, 57, 61, 61, 61, 65, 67, 67, 71, 71, 71, 73, 76, 77, 81, 86, 94, 99, 104, 104, 107, 109, 110, 112, 115, 115, 115, 118, 130, 300, 310, 322, 330, 350, 352, 353, 363, 364, 367, 380, 383, 618, 645, 651, 653, 660, 664, 666, 681, 694, 719, 720, 720, 721, 727, 728, 730, 734, 745, 750, 753, 1446, 1457, 1460, 1465, 1472, 1478, 1478, 1478, 1481, 1486, 1501, 1530, 1554, 1557, 1558, 1559], "ζ = 1/4*": [27, 27, 43, 50, 50, 52, 54, 57, 57, 61, 61, 63, 66, 66, 67, 68, 69, 73, 76, 76, 77, 83, 87, 91, 103, 104, 105, 106, 107, 108, 109, 114, 115, 115, 116, 125, 317, 319, 332, 336, 349, 352, 356, 368, 374, 375, 376, 390, 622, 643, 654, 655, 668, 675, 679, 686, 688, 699, 705, 714, 726, 732, 734, 739, 743, 745, 745, 751, 1447, 1454, 1456, 1461, 1467, 1470, 1472, 1479, 1493, 1494, 1518, 1532, 1553, 1554, 1555, 1555], "ζ = 1/2": [47, 47, 48, 48, 54, 54, 55, 55, 60, 60, 61, 61, 65, 65, 67, 67, 75, 75, 76, 76, 79, 79, 84, 84, 105, 105, 106, 106, 108, 108, 112, 112, 114, 114, 115, 115, 327, 327, 335, 335, 357, 357, 369, 369, 378, 378, 388, 388, 632, 632, 660, 660, 674, 674, 683, 683, 695, 695, 707, 707, 732, 732, 735, 735, 745, 745, 748, 748, 1451, 1451, 1453, 1453, 1467, 1467, 1474, 1474, 1501, 1501, 1532, 1532, 1551, 1551, 1551, 1551]}, "(0, 0, ζ)": {"ζ = 0": [0, 0, 0, 47, 47, 53, 55, 55, 57, 61, 61, 61, 65, 67, 67, 71, 71, 71, 74, 76, 77, 81, 86, 94, 99, 102, 104, 107, 109, 109, 110, 112, 115, 115, 118, 136, 300, 309, 322, 330, 349, 352, 353, 363, 364, 367, 380, 383, 634, 645, 651, 653, 660, 663, 666, 681, 694, 719, 720, 721, 723, 727, 728, 730, 734, 735, 745, 751, 1446, 1460, 1465, 1472, 1477, 1477, 1478, 1478, 1478, 1486, 1501, 1509, 1554, 1558, 1559, 1559], "ζ = 1/4*": [15, 15, 25, 40, 43, 52, 56, 58, 59, 60, 62, 63, 64, 67, 68, 68, 70, 70, 72, 75, 76, 80, 88, 94, 99, 101, 105, 107, 108, 109, 110, 112, 115, 115, 122, 134, 304, 315, 322, 328, 345, 348, 355, 366, 366, 368, 378, 380, 636, 643, 652, 654, 661, 663, 665, 677, 698, 717, 720, 722, 723, 723, 729, 732, 734, 735, 747, 751, 1447, 1457, 1468, 1471, 1477, 1478, 1478, 1478, 1479, 1485, 1502, 1508, 1555, 1557, 1559, 1559], "ζ = 1/2": [29, 29, 30, 30, 48, 48, 57, 57, 58, 58, 61, 61, 66, 66, 68, 68, 71, 71, 72, 72, 76, 76, 92, 92, 100, 100, 107, 107, 108, 108, 111, 111, 115, 115, 129, 129, 314, 314, 326, 326, 341, 341, 362, 362, 373, 373, 374, 374, 640, 640, 654, 654, 663, 663, 669, 669, 708, 708, 721, 721, 722, 722, 732, 732, 733, 733, 749, 749, 1451, 1451, 1470, 1470, 1478, 1478, 1478, 1478, 1481, 1481, 1506, 1506, 1556, 1556, 1559, 1559]}}, "density_of_states": {"bin_width_cm-1": 100, "percent_of_modes": [29, 14, 0, 14, 0, 0, 10, 14, 0, 0, 0, 0, 0, 0, 11, 8]}, "mean_frequency_cm-1": 536, "mean_frequency_by_element_cm-1": {"Rb": 70, "Zn": 128, "H": 872}, "debye_temperature_of_the_mean_frequency_K": 1029, "widest_gap_cm-1": 674, "branch_groups": [{"branches": 36, "range_cm-1": [0, 136], "kinetic_energy_percent": {"Rb": 67, "Zn": 32}}, {"branches": 12, "range_cm-1": [300, 391], "kinetic_energy_percent": {"H": 100}}, {"branches": 20, "range_cm-1": [618, 772], "kinetic_energy_percent": {"H": 98}}, {"branches": 12, "range_cm-1": [1446, 1533], "kinetic_energy_percent": {"H": 99}}, {"branches": 4, "range_cm-1": [1550, 1560], "kinetic_energy_percent": {"H": 100}}], "zero_point_energy_meV_per_atom": 99.7, "vibrational_free_energy_meV_per_atom": {"50 K": 99, "100 K": 95, "200 K": 79, "298 K": 57, "600 K": -42, "1000 K": -222}, "vibrational_entropy_J_per_K_mol_atoms": {"50 K": 4.7, "100 K": 10.7, "200 K": 18.9, "298 K": 24.8, "600 K": 37.6, "1000 K": 48.7}, "isochoric_heat_capacity_J_per_K_mol_atoms": {"50 K": 7.1, "100 K": 10.1, "200 K": 13.5, "298 K": 16.0, "600 K": 20.5, "1000 K": 22.9}, "isochoric_specific_heat_at_298_K_J_per_g_K": 0.467, "mean_on_site_force_constant_N_per_m": {"Rb": 28, "Zn": 171, "H": 58}, "rms_displacement_along_one_axis_at_298_K_Å": {"Rb": 0.158, "Zn": 0.135, "H": 0.215}, "rms_displacement_along_one_axis_at_0_K_Å": {"Rb": 0.056, "Zn": 0.054, "H": 0.166}, "rms_displacement_by_axis_at_298_K_Å": {"Rb": {"a": 0.16, "b": 0.156, "c": 0.157}, "Zn": {"a": 0.139, "b": 0.134, "c": 0.133}, "H": {"a": 0.212, "b": 0.215, "c": 0.218}}}, "ground_state": {"method": "r²SCAN", "program": "dft", "energy_above_hull_meV_per_atom": 0, "magnetic_order": "none"}, "notes_on_the_results": {"notes": ["The optical frequencies at Γ are without the shift of the longitudinal modes, which takes none above the highest.", "The zone's boundary is listed only where a wave doubles the cell. The softest mode there has 74% of its kinetic energy on Rb and 25% on Zn, and moves the atoms mostly along a. Rb moves furthest."]}, "run_times": {"this_property": ["r²SCAN single point (28 atoms, 32 k-points): 26 s on 4 vCPUs (AMD EPYC).", "r²SCAN single point, 109 runs: from 8 s (28 atoms, 32 k-points) to 25 s (56 atoms, 16 k-points) on 16 vCPUs (AMD EPYC), summing to 33 min.", "r²SCAN DFPT permittivity and Born charges with their ground state (28 atoms, 24 k-points, further k-points of its own for the field's response): 19 s on 16 vCPUs (AMD EPYC).", "phonopy, phonon spectrum and thermal properties from given force constants (28 atoms): 6 s on 4 vCPUs (AMD EPYC).", "phonopy, phonon density of states from given force constants (28 atoms): 4 s on 4 vCPUs (AMD EPYC).", "phonopy, phonon dispersion from given force constants (28 atoms): 3 s on 4 vCPUs (AMD EPYC).", "Together these used 8.8 vCPU-hours."]}}